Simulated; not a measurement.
{"formula": "K2PtO2", "space_group": "Immm", "property": "band gap", "method": {"name": "HSE06, without phonons or spin–orbit coupling, but for the values that name the coupling", "program": "dft", "known_error": "We have no test on such crystals, and in our tests on nine compounds of Pd, Pt or Ir without moments, none an oxide, fluoride or chloride, HSE06 missed the measured gap by 0.3 eV on average, either way."}, "notes": ["If this gap lies between the filled and the empty d levels of Pt, excitations within that shell can absorb light far below it.", "HSE06's band edges were sought on its k-mesh, at points where the ground state's bands lie at or near their edges, and where its own levels pointed to a narrower gap. So a place that symmetry doesn't fix is usually taken from those bands, and is only rough.", "The change that spin–orbit coupling makes to the gap is from HSE06 made self-consistent with it.", "Coordinates of k are in the reciprocal axes of the conventional cell."], "structure": {"cell": {"a": 3.19, "b": 5.989, "c": 8.588}, "sites": [["K", "4i", 0, 0, 0.3252], ["Pt", "2b", 0, 0.5, 0.5], ["O", "4g", 0, 0.2182, 0]], "relaxed_in": "r²SCAN", "starting_structure": "a calculated one from the Alexandria database"}, "values": {"band_gap_eV": 3.55, "gap_type": "indirect", "valence_top_at": "zone-boundary point k = (0.5, 0, 0.5)", "conduction_bottom_at": "near k = (0.36, 0.5, 0.1)", "least_direct_gap_eV": 3.7, "least_direct_gap_at": "zone-boundary point k = (0.5, 0.5, 0.5)", "band_gap_with_spin_orbit_eV": 3.58, "least_direct_gap_with_spin_orbit_eV": 3.72}, "ground_state": {"method": "r²SCAN", "program": "dft", "energy_above_hull_meV_per_atom": 0, "band_gap_eV": 2.15, "band_gap_with_spin_orbit_eV": 2.17, "magnetic_order": "none"}, "notes_on_the_results": {"notes": ["The remaining notes are on the crystal's structure and ground state.", "An estimate puts this formula's other structure higher. It rests on a stored DFT result in the DFT code's r²SCAN+rVV10, shifted by a fit to the scale of the DFT code's r²SCAN. Only the shift depends on a structure that a learned potential relaxed."]}, "run_times": {"this_property": ["HSE06 single point with band energies, 2 runs (5 atoms): 8 s (60 k-points, bands at 2 k-points) and 9 s (135 k-points, bands at 6 k-points) on 16 vCPUs (AMD EPYC).", "HSE06+SOC single point with band energies (5 atoms, 60 k-points, bands at 2 k-points): 24 s on 16 vCPUs (AMD EPYC).", "Together these used 11 vCPU-minutes."]}}